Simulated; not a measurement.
{"formula": "Sc2FeRu4RhB2", "space_group": "P4/mbm", "property": "plasma frequency and Fermi velocity", "method": {"name": "r²SCAN", "program": "The DFT code and BoltzTraP2 26.3.1", "known_error": "In our tests on 28 metals, its plasma frequencies missed the measured ones by 13% in the median and were mostly too high, most of all in the magnets Fe and FeSn, at 1.7 and 2.6 times the measured."}, "notes": ["BoltzTraP2 interpolated the bands from 286 irreducible k-points. The sums over the Fermi surface are at 300 K, without spin–orbit coupling. The plasma frequency is Drude's, unscreened. All electrons are taken to have one mean free path λ, which isn't calculated. Correlations that make electrons heavier are left out.", "These are the figures of the magnetic order that is given, and can change much with that order.", "The remaining notes are on the crystal's structure and ground state.", "r²SCAN puts the magnetic metals Cr, Fe and Co too low in energy beside many of their compounds, so one that has been made can seem unstable, most of all where that element is among its competing phases.", "r²SCAN can give a metal moments that are too large, or that the real one lacks, and can choose the wrong order."], "values": {"plasma_frequency_eV": 2.98, "rms_fermi_velocity_1e5_m_per_s": 2.57, "resistivity_times_mean_free_path_1e-16_ohm_m2": 15.5, "lowest_plasma_frequency_eV": 1.82, "highest_plasma_frequency_eV": 4.47, "resistivity_times_mean_free_path_along_best_axis_1e-16_ohm_m2": 7.43, "resistivity_times_mean_free_path_along_worst_axis_1e-16_ohm_m2": 34.3}, "structure": {"cell": {"a": 9.27, "c": 3.012}, "sites": [["Sc", "4g", 0.1762, 0.6762, 0], ["Fe", "2a", 0, 0, 0], ["Ru", "8j", 0.0702, 0.2142, 0.5], ["Rh", "2c", 0, 0.5, 0.5], ["B", "4g", 0.3724, 0.8724, 0]], "relaxed_in": "r²SCAN", "starting_structure": "a calculated one from the Materials Project"}, "ground_state": {"method": "r²SCAN", "program": "dft", "energy_above_hull_meV_per_atom": 23, "magnetic_order": "antiferromagnetic"}, "notes_on_the_results": {"notes": ["The plasma frequency is 1.82 eV in the ab plane and 4.47 along c, with a root mean square of 2.98. On their own k-mesh, these sums have 0.66 states per eV and atom at the Fermi level.", "The resistivity times λ is 34.3 × 10⁻¹⁶ Ω m² in the ab plane and 7.43 along c, with a harmonic mean of 15.5."]}, "run_times": {"this_property": ["r²SCAN single point with band energies, 5 runs (20 atoms, 352 k-points, spin-polarised): from 25 s (bands at 50 k-points) to 2.5 min (bands at 320 k-points) on 16 vCPUs, summing to 5.7 min.", "BoltzTraP2, band interpolation and Boltzmann transport, 3 runs (20 atoms): from 5 s (24 bands, 50 irreducible k-points) to 7 s (26 bands, 286 irreducible k-points) on 4 vCPUs (AMD EPYC), summing to 18 s.", "Together these used 92 vCPU-minutes."]}}